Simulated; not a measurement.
{"material": "HgI₂ on GeBi₂Te₄", "family": "stacked monolayers of unlike semiconductors", "design": {"first": "GeBi2Te4", "second": "HgI2"}, "what": "The band offsets of one monolayer on another. The barrier for an electron is the second sheet's conduction edge less the first's, and for a hole the first's valence edge less the second's. Where a sheet's two faces are of different elements, the one named last faces the other sheet. A polar sheet's free structure may be given either way up. No sheet's stability was tested. Structures are Cartesian, in Å.", "method": "The programs are VASP 6.6.1 (our patched build r9) and our DFT code, both without spin polarisation. Each free sheet is relaxed in r²SCAN+rVV10 in VASP, within its structure type, after a rough relaxation in PBEsol. Its band edges against the vacuum are from HSE06 in VASP, plus a shift by spin–orbit coupling. Its r²SCAN edges, which are given for comparison, are also VASP's, without the coupling. For GeBi₂Te₄, the spin–orbit shift is the difference between HSE06's bands with and without the coupling, in our DFT code. That sheet's bands are then interpolated onto a finer k-mesh, with the help of r²SCAN's bands with the coupling, also from our DFT code. For HgI₂, the spin–orbit shift is from r²SCAN in VASP. A slightly strained common cell gives the spacing, the binding and the dipole that joining makes, which is added to the offsets. The stack is relaxed in r²SCAN+rVV10 in VASP, with no dipole correction, and then in our DFT code, with a dipole correction, to forces of 0.03 eV/Å. Its binding and dipole are from single points in r²SCAN+rVV10 in our DFT code, with a dipole correction and without spin–orbit coupling. The common cell stands for a twisted or incommensurate stack, on which the spacing and binding depend. The sheets' mixing of states and screening of each other are left out, as are excitons, and an alloy is one ordered cell. The check against measurements used only VASP, with spin–orbit shifts from r²SCAN, so the steps in our DFT code are untested against measurement.", "check_against_measurements": {"summary": "No barrier for electrons was scored against a measurement in this family. Five between dichalcogenides of Mo, W or Pt were missed by 0.07 eV on average (Baranowski 2017, Li 2021, Catanzaro 2023, Zhao 2024, Zhang 2025). The one that was found for another sheet, from MoS₂ into BN, is converted from two measurements for holes that disagree (Xing 2020, Huberich 2026), and the calculation is 1.3 eV under their mean. The barrier for holes failed its check, mostly through doubtful measurements that it missed by up to 2.8 eV, as from WSe₂ into SnS₂ (Zribi 2019). It was 0.4 to 0.5 eV too small into BN from three dichalcogenides (Ulstrup 2019, Sushko 2020, Magorrian 2022), and 0.4 too large from MoSe₂ into PbI₂ (Xiao 2020). From WS₂ into GaS it is 0.97 eV, against 0.58 for stoichiometric GaS and 0.92 for a sulphur-poor film (Lu 2021). The least change below is a guess from those misses. No binding energy was checked.", "properties": {"barrier for electrons": {"bar": "unchecked", "least_change_taken_as_resolved": "0.6 eV"}}, "failed": {"barrier for holes": "an error in a change of 1.12 eV, against a bar of 0.35 and 1.07 for predicting no change, mostly through three doubtful measurements among nine"}}, "caution": "Some of these results are doubtful; see the notes after them.", "first": {"name": "GeBi2Te4", "formula": "GeBi2Te4", "structure_type": "seven planes, like GeBi₂Te₄", "edges_against_the_facing_vacuum_eV": {"r2SCAN": {"valence": -5.325, "conduction": -4.1}, "HSE06": {"valence": -5.469, "conduction": -4.064}, "HSE06_with_spin_orbit_shift": {"valence": -5.32, "conduction": -4.788}}, "edges_in_this_cell's_zone": ["0.39 Å⁻¹ from Γ", "Γ"], "gap_eV": 0.532, "least_direct_gap_eV": 0.641, "vacuum_rise_from_far_to_facing_side_eV": -0.0, "before_relaxing": {"symbols": ["Ge", "Te", "Te", "Bi", "Bi", "Te", "Te"], "cell": [[4.359044, 0.0, 0.0], [-2.179522, 3.775043, 0.0], [0.0, 0.0, 25.003277]], "positions": [[0.0, -0.0, 12.501639], [0.0, 2.516695, 10.839221], [2.179522, 1.258348, 14.164056], [2.179522, 1.258348, 8.738239], [0.0, 2.516695, 16.265038], [0.0, -0.0, 7.0], [0.0, -0.0, 18.003277]]}, "relaxed": {"symbols": ["Ge", "Te", "Te", "Bi", "Bi", "Te", "Te"], "cell": [[4.322099, 0.0, 0.0], [-2.161049, 3.743047, 0.0], [0.0, 0.0, 25.002492]], "positions": [[0.0, 0.0, 12.501247], [0.0, 2.495365, 10.846058], [2.161049, 1.247682, 14.156435], [2.161049, 1.247682, 8.742916], [-0.0, 2.495365, 16.259577], [0.0, 0.0, 7.000001], [0.0, 0.0, 18.002493]]}}, "second": {"name": "HgI2", "formula": "HgI2", "structure_type": "tetrahedra that share corners, as in red HgI₂", "edges_against_the_facing_vacuum_eV": {"r2SCAN": {"valence": -6.409, "conduction": -4.161}, "HSE06": {"valence": -6.797, "conduction": -3.962}, "HSE06_with_spin_orbit_shift": {"valence": -6.471, "conduction": -3.911}}, "edges_in_this_cell's_zone": ["0.04 Å⁻¹ from Γ", "0.04 Å⁻¹ from Γ"], "gap_eV": 2.56, "least_direct_gap_eV": 2.56, "vacuum_rise_from_far_to_facing_side_eV": -0.0, "before_relaxing": {"symbols": ["Hg", "I", "I"], "cell": [[4.357, 0.0, 0.0], [0.0, 4.357, 0.0], [0.0, 0.0, 17.43608]], "positions": [[0.0, 0.0, 8.71804], [2.1785, 0.0, 7.0], [0.0, 2.1785, 10.43608]]}, "relaxed": {"symbols": ["Hg", "I", "I"], "cell": [[4.359202, 0.0, 0.0], [0.0, 4.359202, 0.0], [0.0, 0.0, 17.593845]], "positions": [[0.0, 0.0, 8.796923], [2.179601, 0.0, 7.0], [0.0, 2.179601, 10.593845]]}}, "alignment": "type I, with both carriers lowest in GeBi₂Te₄", "barriers_from_first_into_second_eV": {"electron": 0.904, "hole": 1.124}, "stack": {"principal_strains": [[0.0144, -0.0051], [0.0052, -0.0138]], "spacing_A": 3.528, "rigid_binding_meV_per_A2": 10.97, "rise_of_second_sheet_by_the_dipole_eV": 0.027, "before_relaxing": {"symbols": ["Ge", "Te", "Te", "Bi", "Bi", "Te", "Te", "Ge", "Te", "Te", "Bi", "Bi", "Te", "Te", "Ge", "Te", "Te", "Bi", "Bi", "Te", "Te", "Ge", "Te", "Te", "Bi", "Bi", "Te", "Te", "Ge", "Te", "Te", "Bi", "Bi", "Te", "Te", "Ge", "Te", "Te", "Bi", "Bi", "Te", "Te", "Ge", "Te", "Te", "Bi", "Bi", "Te", "Te", "Ge", "Te", "Te", "Bi", "Bi", "Te", "Te", "Ge", "Te", "Te", "Bi", "Bi", "Te", "Te", "Ge", "Te", "Te", "Bi", "Bi", "Te", "Te", "Ge", "Te", "Te", "Bi", "Bi", "Te", "Te", "Ge", "Te", "Te", "Bi", "Bi", "Te", "Te", "Ge", "Te", "Te", "Bi", "Bi", "Te", "Te", "Ge", "Te", "Te", "Bi", "Bi", "Te", "Te", "Ge", "Te", "Te", "Bi", "Bi", "Te", "Te", "Hg", "I", "I", "Hg", "I", "I", "Hg", "I", "I", "Hg", "I", "I", "Hg", "I", "I", "Hg", "I", "I", "Hg", "I", "I", "Hg", "I", "I", "Hg", "I", "I", "Hg", "I", "I", "Hg", "I", "I", "Hg", "I", "I", "Hg", "I", "I"], "cell": [[15.65058, 0.0, 0.0], [-0.298399, 15.647736, 0.0], [0.0, 0.0, 32.223337]], "positions": [[3.894982, 14.604553, 12.501246], [5.667091, 12.865916, 10.846057], [3.245819, 12.170462, 14.156434], [3.245819, 12.170462, 8.742915], [5.667091, 12.865916, 16.259576], [3.894982, 14.604553, 7.0], [3.894982, 14.604553, 18.002492], [8.088363, 13.561371, 12.501246], [9.860473, 11.822734, 10.846057], [7.4392, 11.12728, 14.156434], [7.4392, 11.12728, 8.742915], [9.860473, 11.822734, 16.259576], [8.088363, 13.561371, 7.0], [8.088363, 13.561371, 18.002492], [12.281745, 12.518189, 12.501246], [14.053854, 10.779551, 10.846057], [11.632581, 10.084097, 14.156434], [11.632581, 10.084097, 8.742915], [14.053854, 10.779551, 16.259576], [12.281745, 12.518189, 7.0], [12.281745, 12.518189, 18.002492], [0.824546, 11.475006, 12.501246], [2.596655, 9.736369, 10.846057], [0.175383, 9.040915, 14.156434], [0.175383, 9.040915, 8.742915], [2.596655, 9.736369, 16.259576], [0.824546, 11.475006, 7.0], [0.824546, 11.475006, 18.002492], [5.017927, 10.431824, 12.501246], [6.790037, 8.693187, 10.846057], [4.368764, 7.997732, 14.156434], [4.368764, 7.997732, 8.742915], [6.790037, 8.693187, 16.259576], [5.017927, 10.431824, 7.0], [5.017927, 10.431824, 18.002492], [9.211308, 9.388642, 12.501246], [10.983418, 7.650004, 10.846057], [8.562145, 6.95455, 14.156434], [8.562145, 6.95455, 8.742915], [10.983418, 7.650004, 16.259576], [9.211308, 9.388642, 7.0], [9.211308, 9.388642, 18.002492], [13.40469, 8.345459, 12.501246], [15.176799, 6.606822, 10.846057], [12.755526, 5.911368, 14.156434], [12.755526, 5.911368, 8.742915], [15.176799, 6.606822, 16.259576], [13.40469, 8.345459, 7.0], [13.40469, 8.345459, 18.002492], [1.947491, 7.302277, 12.501246], [3.7196, 5.563639, 10.846057], [1.298328, 4.868185, 14.156434], [1.298328, 4.868185, 8.742915], [3.7196, 5.563639, 16.259576], [1.947491, 7.302277, 7.0], [1.947491, 7.302277, 18.002492], [6.140872, 6.259094, 12.501246], [7.912982, 4.520457, 10.846057], [5.491709, 3.825003, 14.156434], [5.491709, 3.825003, 8.742915], [7.912982, 4.520457, 16.259576], [6.140872, 6.259094, 7.0], [6.140872, 6.259094, 18.002492], [10.334254, 5.215912, 12.501246], [12.106363, 3.477275, 10.846057], [9.68509, 2.78182, 14.156434], [9.68509, 2.78182, 8.742915], [12.106363, 3.477275, 16.259576], [10.334254, 5.215912, 7.0], [10.334254, 5.215912, 18.002492], [14.527635, 4.17273, 12.501246], [0.649164, 2.434092, 10.846057], [13.878471, 1.738638, 14.156434], [13.878471, 1.738638, 8.742915], [0.649164, 2.434092, 16.259576], [14.527635, 4.17273, 7.0], [14.527635, 4.17273, 18.002492], [3.070436, 3.129547, 12.501246], [4.842545, 1.39091, 10.846057], [2.421273, 0.695456, 14.156434], [2.421273, 0.695456, 8.742915], [4.842545, 1.39091, 16.259576], [3.070436, 3.129547, 7.0], [3.070436, 3.129547, 18.002492], [7.263817, 2.086365, 12.501246], [9.035927, 0.347727, 10.846057], [6.316255, 15.300009, 14.156434], [6.316255, 15.300009, 8.742915], [9.035927, 0.347727, 16.259576], [7.263817, 2.086365, 7.0], [7.263817, 2.086365, 18.002492], [11.457199, 1.043182, 12.501246], [12.930909, 14.952281, 10.846057], [10.509636, 14.256827, 14.156434], [10.509636, 14.256827, 8.742915], [12.930909, 14.952281, 16.259576], [11.457199, 1.043182, 7.0], [11.457199, 1.043182, 18.002492], [0.0, 0.0, 12.501246], [1.47371, 13.909099, 10.846057], [14.703017, 13.213644, 14.156434], [14.703017, 13.213644, 8.742915], [1.47371, 13.909099, 16.259576], [0.0, 0.0, 7.0], [0.0, 0.0, 18.002492], [14.64192, 6.18836, 23.426414], [12.81313, 7.392032, 25.223337], [13.47246, 4.382852, 21.629492], [12.303, 2.577344, 23.426414], [10.47421, 3.781016, 25.223337], [11.13354, 0.771836, 21.629492], [13.323261, 12.20672, 23.426414], [11.494471, 13.410392, 25.223337], [12.153801, 10.401212, 21.629492], [10.98434, 8.595704, 23.426414], [9.155551, 9.799376, 25.223337], [9.81488, 6.790196, 21.629492], [8.64542, 4.984688, 23.426414], [6.81663, 6.18836, 25.223337], [7.47596, 3.17918, 21.629492], [6.3065, 1.373672, 23.426414], [4.47771, 2.577344, 25.223337], [4.838641, 15.2159, 21.629492], [9.665681, 14.614064, 23.426414], [8.13529, 0.17, 25.223337], [8.496221, 12.808556, 21.629492], [7.326761, 11.003048, 23.426414], [5.497971, 12.20672, 25.223337], [6.157301, 9.19754, 21.629492], [4.98784, 7.392032, 23.426414], [3.159051, 8.595704, 25.223337], [3.81838, 5.586524, 21.629492], [2.64892, 3.781016, 23.426414], [0.82013, 4.984688, 25.223337], [1.47946, 1.975508, 21.629492], [0.31, 0.17, 23.426414], [14.13179, 1.373672, 25.223337], [14.492721, 14.012228, 21.629492], [3.669181, 13.410392, 23.426414], [1.840391, 14.614064, 25.223337], [2.499721, 11.604884, 21.629492], [1.330261, 9.799376, 23.426414], [15.152051, 11.003048, 25.223337], [0.160801, 7.993868, 21.629492]]}, "relaxed": {"symbols": ["Ge", "Te", "Te", "Bi", "Bi", "Te", "Te", "Ge", "Te", "Te", "Bi", "Bi", "Te", "Te", "Ge", "Te", "Te", "Bi", "Bi", "Te", "Te", "Ge", "Te", "Te", "Bi", "Bi", "Te", "Te", "Ge", "Te", "Te", "Bi", "Bi", "Te", "Te", "Ge", "Te", "Te", "Bi", "Bi", "Te", "Te", "Ge", "Te", "Te", "Bi", "Bi", "Te", "Te", "Ge", "Te", "Te", "Bi", "Bi", "Te", "Te", "Ge", "Te", "Te", "Bi", "Bi", "Te", "Te", "Ge", "Te", "Te", "Bi", "Bi", "Te", "Te", "Ge", "Te", "Te", "Bi", "Bi", "Te", "Te", "Ge", "Te", "Te", "Bi", "Bi", "Te", "Te", "Ge", "Te", "Te", "Bi", "Bi", "Te", "Te", "Ge", "Te", "Te", "Bi", "Bi", "Te", "Te", "Ge", "Te", "Te", "Bi", "Bi", "Te", "Te", "Hg", "I", "I", "Hg", "I", "I", "Hg", "I", "I", "Hg", "I", "I", "Hg", "I", "I", "Hg", "I", "I", "Hg", "I", "I", "Hg", "I", "I", "Hg", "I", "I", "Hg", "I", "I", "Hg", "I", "I", "Hg", "I", "I", "Hg", "I", "I"], "cell": [[15.65058, 0.0, 0.0], [-0.298399, 15.647736, 0.0], [0.0, 0.0, 32.249768]], "positions": [[3.87119, 14.65789, 12.519483], [5.673078, 12.919997, 10.876033], [3.227067, 12.250393, 14.170893], [3.267408, 12.210674, 8.785818], [5.618539, 12.958349, 16.258147], [3.926026, 14.636849, 7.055169], [3.814416, 14.691009, 17.977146], [8.08442, 13.608639, 12.529874], [9.85576, 11.872712, 10.879459], [7.427083, 11.197968, 14.189315], [7.464875, 11.171121, 8.783111], [9.819014, 11.915076, 16.313722], [8.11708, 13.589838, 7.054095], [8.028087, 13.693957, 17.994611], [12.281874, 12.587072, 12.533899], [14.055936, 10.839731, 10.875067], [11.596735, 10.151045, 14.188457], [11.650183, 10.117307, 8.778976], [14.007016, 10.874382, 16.289176], [12.310477, 12.548081, 7.051412], [12.228909, 12.634115, 18.035884], [0.798024, 11.528739, 12.527999], [2.602144, 9.797165, 10.879817], [0.157596, 9.135125, 14.182409], [0.199073, 9.081684, 8.787168], [2.558079, 9.833976, 16.276035], [0.856621, 11.506831, 7.054125], [0.749626, 11.571592, 18.002749], [5.020525, 10.489313, 12.535021], [6.789892, 8.750371, 10.883978], [4.367018, 8.08595, 14.191563], [4.395994, 8.044935, 8.786303], [6.764461, 8.787638, 16.325236], [5.048708, 10.462601, 7.053927], [4.970926, 10.556417, 18.014845], [9.221322, 9.464984, 12.543439], [10.98688, 7.714745, 10.882478], [8.543925, 7.030291, 14.194574], [8.582461, 6.989794, 8.782303], [10.954429, 7.744572, 16.312121], [9.241088, 9.418352, 7.051694], [9.171517, 9.495433, 18.069613], [13.38184, 8.408396, 12.537649], [15.182807, 6.671261, 10.887649], [12.744693, 6.011304, 14.185985], [12.780287, 5.952062, 8.791521], [15.156338, 6.705973, 16.270128], [13.436623, 8.376476, 7.056615], [13.365928, 8.429924, 18.024873], [1.951437, 7.374875, 12.535023], [3.724157, 5.625216, 10.887381], [1.301546, 4.954762, 14.181314], [1.325106, 4.916525, 8.790705], [3.710341, 5.660408, 16.286036], [1.979483, 7.33492, 7.057871], [1.934627, 7.412672, 18.003768], [6.158136, 6.347863, 12.538629], [7.919901, 4.584589, 10.883957], [5.482869, 3.895312, 14.178381], [5.510886, 3.863216, 8.785298], [7.89334, 4.609182, 16.282665], [6.171699, 6.291541, 7.05596], [6.119205, 6.357276, 18.044171], [10.316452, 5.285066, 12.536684], [12.112317, 3.537499, 10.887813], [9.67676, 2.870724, 14.176167], [9.707295, 2.821146, 8.792035], [12.087469, 3.573114, 16.248111], [10.366525, 5.247029, 7.060732], [10.307914, 5.284204, 18.011106], [14.526023, 4.244494, 12.527697], [0.650806, 2.491795, 10.884409], [13.874321, 1.80715, 14.173703], [13.90176, 1.784993, 8.789839], [0.633808, 2.531468, 16.256273], [14.558744, 4.205982, 7.061627], [14.519545, 4.283114, 17.980848], [3.082052, 3.21874, 12.526317], [4.85052, 1.449746, 10.877497], [2.401125, 0.755238, 14.164316], [2.436515, 0.732262, 8.781657], [4.812094, 1.477352, 16.24799], [3.100966, 3.164205, 7.058199], [3.047162, 3.233388, 17.997772], [7.245361, 2.148822, 12.524421], [9.042608, 0.399519, 10.880391], [6.302498, 15.376431, 14.168027], [6.336401, 15.338933, 8.78732], [8.999836, 0.438328, 16.240995], [7.295749, 2.118706, 7.059699], [7.21183, 2.157674, 17.982056], [11.452595, 1.099807, 12.524141], [12.927519, 15.002222, 10.87958], [10.496029, 14.315801, 14.179629], [10.532331, 14.30031, 8.785275], [12.894886, 15.044881, 16.27174], [11.485945, 1.073737, 7.059037], [11.422118, 1.166192, 17.973482], [0.001763, 0.077419, 12.523662], [1.477879, 13.966869, 10.872286], [14.66664, 13.271273, 14.170106], [14.717753, 13.248246, 8.778901], [1.425783, 13.9996, 16.249969], [0.028423, 0.033524, 7.054912], [-0.041371, 0.113398, 17.991219], [14.583326, 6.00246, 23.314986], [12.891419, 7.291628, 25.169202], [13.285519, 4.145137, 21.628636], [12.192575, 2.339659, 23.505939], [10.492787, 3.661161, 25.320882], [11.003689, 0.495897, 21.737436], [13.342295, 12.111024, 23.291493], [11.557863, 13.14254, 25.209229], [12.149337, 10.276029, 21.49196], [11.068605, 8.569782, 23.438485], [9.167752, 9.591364, 25.249966], [9.855859, 6.733786, 21.647876], [8.754221, 4.971472, 23.531336], [6.756396, 6.066923, 25.196034], [7.583891, 3.160824, 21.690642], [6.457438, 1.289971, 23.462316], [4.44554, 2.460922, 25.067595], [5.097339, 15.112209, 21.575702], [9.579758, 14.286252, 23.551259], [8.12993, -0.02231, 25.310522], [8.533465, 12.482587, 21.673217], [7.285271, 10.636521, 23.428741], [5.473498, 11.968096, 25.134629], [6.219256, 8.907672, 21.501446], [4.961001, 7.087444, 23.279299], [3.111228, 8.369805, 24.990387], [3.797215, 5.382855, 21.38198], [2.639513, 3.540116, 23.190246], [0.814844, 4.74158, 24.99367], [1.457253, 1.778119, 21.345126], [0.297792, -0.003732, 23.19455], [14.176672, 1.103258, 25.091519], [14.466095, 13.834273, 21.377025], [3.802081, 13.269841, 23.269885], [1.886461, 14.484556, 24.953451], [2.657157, 11.445069, 21.43693], [1.359719, 9.642135, 23.178015], [15.240055, 10.889608, 24.991069], [0.062999, 7.810266, 21.463226]]}}, "notes_on_the_results": {"warnings": ["HgI₂ isn't polar when free, but distorts in the stack. By our DFT code's single point on that sheet alone, the vacuum level then falls by 0.03 eV across it (6% of the smaller gap), from the first sheet's side to the second's. The dipole and the barriers leave that step out.", "In this cell HgI₂ ripples by 0.4 Å from crest to trough, in r²SCAN+rVV10. The spacing is between the faces' mean heights, and the binding is against the sheets held in that shape."]}, "run_times": ["HSE06 bands of a free sheet in our DFT code, on 12×12 k-points (7 atoms): 44 s on 16 vCPUs (Intel Xeon).", "HSE06 bands of a free sheet with spin–orbit coupling in our DFT code, on 12×12 k-points (7 atoms): 2,138 s on 16 vCPUs (Intel Xeon).", "r²SCAN bands of a free sheet with spin–orbit coupling in our DFT code, on 24×24 k-points (7 atoms): 29 s on 16 vCPUs (Intel Xeon).", "relaxation in r²SCAN+rVV10, in our DFT code (144 atoms): 298 s on 32 vCPUs (Intel Xeon).", "single point in r²SCAN+rVV10, in our DFT code, 2 runs (105 to 144 atoms): 79 to 81 s each on 32 vCPUs (AMD EPYC, Intel Xeon).", "single point in r²SCAN+rVV10, in our DFT code (39 atoms): 53 s on 16 vCPUs (AMD EPYC)."]}